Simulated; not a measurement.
{"series": "recombinative desorption, as the site changes (reaction: CH₃* + H* → CH₄(g); crystal: Si; face: (001)-2×1 with rebonded SB steps; cover of the other sites: none; site's atoms: Si and Ge)", "what_changes": "the site", "about": "These values are gathered from the members' own records, and the series may have further members that aren't given here. A pair of members is compared in the methods that have both. The methods disagree on it if two put it in opposite orders, each by more than any stated margin, and it's otherwise too close to tell if one is within that margin. Signs are counted likewise. A percentage is null where the mean size is within the margin. Agreement between methods doesn't show that they're right.", "quantities": [{"quantity": "the barrier from the lowest earlier minimum on the surface to the saddle, in eV", "methods_and_checks": ["Plane-wave PAW DFT on slabs in the DFT code, with no zero-point terms. A learned potential proposed the structures, r²SCAN+rVV10 converged them, and any other method is a single point on those. This sort of step missed our check against measurements. Against 6 measured barriers to the desorption of H₂ from Si, Ge and diamond, and of HCl and HBr from Ge, with zero-point terms added and the lowest of our mechanisms for each, r²SCAN+rVV10 was off by 0.33 eV on average (15% of their mean size), and too high in 4. On the same structures the error was 0.34 eV (15%) in HSE06-D3(BJ), 0.43 eV (19%) in rev-vdW-DF2, 0.49 eV (21%) in RPBE. Of 8 differences over 0.3 eV between those cases, r²SCAN+rVV10 had the right sign in 8, and was off by 0.63 eV (39%) on average. Most of the references rest on desorption peaks with an assumed prefactor, and are uncertain by about 15%. The largest misses, on diamond, are each for one mechanism. RPBE has no dispersion term, so can put a state that dispersion binds, as it does a large adsorbed molecule, far too high. The methods' agreement is therefore also counted without it."], "members": [{"member": "at the two atoms of the upper terrace's last dimer (Si–CH₃ and Ge–H)", "note": "Its own record lists a doubt.", "r²SCAN+rVV10": 2.49, "HSE06-D3(BJ)": 2.53, "rev-vdW-DF2": 2.27, "RPBE": 2.3}, {"member": "at two neighbouring rebonded atoms at a step's foot (Si–CH₃ and Ge–H)", "note": "Its own record lists a doubt.", "r²SCAN+rVV10": 2.58, "HSE06-D3(BJ)": 2.64, "rev-vdW-DF2": 2.48, "RPBE": 2.53}], "agreement": {"margin": 0.03, "all methods but RPBE": {"on_each_member's_sign": {"agree": 2, "disagree": 0}, "on_each_pair's_order": {"agree": 1, "disagree": 0}}, "all methods": {"on_each_member's_sign": {"agree": 2, "disagree": 0}, "on_each_pair's_order": {"agree": 1, "disagree": 0}}, "HSE06-D3(BJ) against r²SCAN+rVV10": {"on_each_member's_sign": {"agree": 2, "disagree": 0}, "on_each_pair's_order": {"agree": 1, "disagree": 0}, "mean_difference": 0.05, "mean_absolute_difference_as_percent_of_the_mean_size": 2.0, "mean_absolute_difference_in_changes_between_members_as_percent_of_their_mean_size": 22.2}, "rev-vdW-DF2 against r²SCAN+rVV10": {"on_each_member's_sign": {"agree": 2, "disagree": 0}, "on_each_pair's_order": {"agree": 1, "disagree": 0}, "mean_difference": -0.16, "mean_absolute_difference_as_percent_of_the_mean_size": 6.3, "mean_absolute_difference_in_changes_between_members_as_percent_of_their_mean_size": 133.3}, "RPBE against r²SCAN+rVV10": {"on_each_member's_sign": {"agree": 2, "disagree": 0}, "on_each_pair's_order": {"agree": 1, "disagree": 0}, "mean_difference": -0.12, "mean_absolute_difference_as_percent_of_the_mean_size": 4.7, "mean_absolute_difference_in_changes_between_members_as_percent_of_their_mean_size": 155.6}}}, {"quantity": "the largest rise on the whole way from the reactants to the products, any desorption included, in eV", "methods_and_checks": ["Plane-wave PAW DFT on slabs in the DFT code, with no zero-point terms. A learned potential proposed the structures, r²SCAN+rVV10 converged them, and any other method is a single point on those. This sort of step missed our check against measurements. Against 6 measured barriers to the desorption of H₂ from Si, Ge and diamond, and of HCl and HBr from Ge, with zero-point terms added and the lowest of our mechanisms for each, r²SCAN+rVV10 was off by 0.33 eV on average (15% of their mean size), and too high in 4. On the same structures the error was 0.34 eV (15%) in HSE06-D3(BJ), 0.43 eV (19%) in rev-vdW-DF2, 0.49 eV (21%) in RPBE. Of 8 differences over 0.3 eV between those cases, r²SCAN+rVV10 had the right sign in 8, and was off by 0.63 eV (39%) on average. Most of the references rest on desorption peaks with an assumed prefactor, and are uncertain by about 15%. The largest misses, on diamond, are each for one mechanism. RPBE has no dispersion term, so can put a state that dispersion binds, as it does a large adsorbed molecule, far too high. The methods' agreement is therefore also counted without it."], "members": [{"member": "at the two atoms of the upper terrace's last dimer (Si–CH₃ and Ge–H)", "note": "Its own record lists a doubt.", "r²SCAN+rVV10": 2.49, "HSE06-D3(BJ)": 2.53, "rev-vdW-DF2": 2.27, "RPBE": 2.3}, {"member": "at two neighbouring rebonded atoms at a step's foot (Si–CH₃ and Ge–H)", "note": "Its own record lists a doubt.", "r²SCAN+rVV10": 2.58, "HSE06-D3(BJ)": 2.64, "rev-vdW-DF2": 2.48, "RPBE": 2.53}], "agreement": {"margin": 0.03, "all methods but RPBE": {"on_each_member's_sign": {"agree": 2, "disagree": 0}, "on_each_pair's_order": {"agree": 1, "disagree": 0}}, "all methods": {"on_each_member's_sign": {"agree": 2, "disagree": 0}, "on_each_pair's_order": {"agree": 1, "disagree": 0}}, "HSE06-D3(BJ) against r²SCAN+rVV10": {"on_each_member's_sign": {"agree": 2, "disagree": 0}, "on_each_pair's_order": {"agree": 1, "disagree": 0}, "mean_difference": 0.05, "mean_absolute_difference_as_percent_of_the_mean_size": 2.0, "mean_absolute_difference_in_changes_between_members_as_percent_of_their_mean_size": 22.2}, "rev-vdW-DF2 against r²SCAN+rVV10": {"on_each_member's_sign": {"agree": 2, "disagree": 0}, "on_each_pair's_order": {"agree": 1, "disagree": 0}, "mean_difference": -0.16, "mean_absolute_difference_as_percent_of_the_mean_size": 6.3, "mean_absolute_difference_in_changes_between_members_as_percent_of_their_mean_size": 133.3}, "RPBE against r²SCAN+rVV10": {"on_each_member's_sign": {"agree": 2, "disagree": 0}, "on_each_pair's_order": {"agree": 1, "disagree": 0}, "mean_difference": -0.12, "mean_absolute_difference_as_percent_of_the_mean_size": 4.7, "mean_absolute_difference_in_changes_between_members_as_percent_of_their_mean_size": 155.6}}}]}